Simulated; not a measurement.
{"formula": "Zr4SiC2Sb", "space_group": "P-6m2", "property": "Bader charges", "method": {"name": "r²SCAN, with Bader's analysis of the density", "program": "our DFT code", "known_error": "In our tests on over 100 crystals, our DFT code's and VASP's mean charges of an element differed by 0.01 e in the median, and by about 0.3 e at most, in perchlorates, where our DFT code's match a calculation with all the electrons."}, "notes": ["Sites are numbered by element in the order of the structure's list, and are given only where an element's atoms differ by 0.05 e or more.", "A Bader charge is not an oxidation state: in a salt it's usually smaller, and in an alloy it also counts how the atoms share the space.", "Our own script averages the atoms' charges, and gives any maximum of the density on a bond between two like atoms of a non-metal or metalloid to those atoms.", "Electrons between the atoms, as in an electride, count as an atom's unless the density has a maximum there.", "The values leave out spin–orbit coupling."], "values": {"mean_charges_e": {"Zr": 1.66, "Si": -1.25, "C": -2.17, "Sb": -1.06}, "charges_of_unlike_sites_e": {"Zr1": 1.63, "Zr2": 1.69}, "mean_basin_volumes_Å3": {"Zr": 13.6, "Si": 24.2, "C": 15.0, "Sb": 28.0}}, "structure": {"cell": {"a": 3.384, "c": 13.777}, "sites": [["Zr", "2g", 0, 0, 0.3332], ["Zr", "2h", "1/3", "2/3", 0.1498], ["Si", "1a", 0, 0, 0], ["C", "2i", "2/3", "1/3", 0.2424], ["Sb", "1d", "1/3", "2/3", 0.5]], "relaxed_in": "r²SCAN", "starting_structure": "a calculated one from the Open Quantum Materials Database"}, "ground_state": {"method": "r²SCAN", "program": "our DFT code", "energy_above_hull_meV_per_atom": 102, "magnetic_order": "none"}, "run_times": {"this_property": ["Our DFT code, r²SCAN single point with Bader charges (8 atoms, 900 k-points): 20 s on 4 vCPUs (AMD EPYC)."]}}